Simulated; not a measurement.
{"formula": "Gd3Ga5O12", "space_group": "Ia-3d", "property": "the elastic constants, and the bulk, shear and Young's moduli", "method": {"name": "small strains, starting from the crystal as relaxed in BEEF-vdW", "program": "VASP 6.6.1", "run_in": "BEEF-vdW", "as_run": ["VASP strained the relaxed crystal, in BEEF-vdW."], "in_general": "The cell is strained slightly along each independent direction, its atoms are relaxed, and the elastic constants are read from the stresses, in the ground state's own method and magnetic order. The moduli are Hill's means for a dense polycrystal at 0 K. They say how a perfect crystal gives at first, and nothing of when it yields or breaks. Our DFT code, VASP or ABINIT gives the forces and stresses, and our own scripts fit the constants to them. Outside our DFT code they also relax the atoms, and they correct VASP's stress for its cutoff."}, "notes": ["VASP strained the relaxed crystal, in BEEF-vdW."], "structure": {"cell": {"a": 12.565}, "sites": [["Gd", "24c", 0.125, 0, 0.25], ["Ga", "16a", 0, 0, 0], ["Ga", "24d", 0.375, 0, 0.25], ["O", "96h", 0.0279, 0.0542, 0.6499]], "relaxed_in": "BEEF-vdW", "starting_structure": "a measured one from the Crystallography Open Database"}, "values": {"bulk_modulus_in_GPa": 146, "shear_modulus_in_GPa": 76, "Young's_modulus_in_GPa": 195}, "notes_on_the_results": {"notes": ["Elastic constants in GPa (atoms relaxed under strains of about 1%, averaged over magnetic domains): C₁₁ = 241, C₁₂ = 98.2, C₄₄ = 79.9.", "A polycrystal, by Hill's mean: bulk modulus 146 GPa, shear modulus 76.3 GPa, Young's modulus 195 GPa, Poisson's ratio 0.28."]}, "run_times": {"this_calculation": ["The learned potential PET-OMat, finite-difference Hessian to precondition DFT's relaxation, 5 runs (80 atoms): 23 to 46 s each on 4 vCPUs (AMD EPYC), summing to 3.3 min.", "VASP, BEEF-vdW relaxation in a fixed cell for the elastic constants, 5 runs (80 atoms, 3×3×3 k-mesh, spin-polarised): from 2.3 h (2 steps) to 3.5 h (3 steps) on 32 vCPUs, summing to 14 h.", "Together these used 443 vCPU-hours."]}}